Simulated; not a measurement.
{"material": "amorphous Ag₁₃P₉Te₇₃Se₅", "nominal_atomic_percent": {"Ag": 13.0, "P": 9.0, "Se": 5.0, "Te": 73.0}, "how_its_cells_were_made": "The learned potential PET-MAD-S 1.6 cooled 6 melts of about 100 atoms (starting temperature 1200 to 1300 K) at 13 to 14 K/ps, under 1 GPa and with its pressure corrected to DFT's, to 45% of their starting temperature, and then to 300 K in a few ps. VASP, in r²SCAN+rVV10 without spin, then relaxed each glass's atoms and volume at 0 K. The melts were cooled under a load, which was chosen to bring six trial glasses near their measured densities. So fast a quench leaves more disorder than a real glass has, and the composition may really crystallise or unmix.", "cells": 6, "density": {"method": "The volume that VASP's r²SCAN+rVV10 gave after the learned potential's quench.", "known_error": "It was about 4% under the measured density in 32 chalcogenide glasses and films.", "g_per_cm3": 5.99}, "thermal_conductivity": {"method": "Calculated by the harmonic theory of Allen and Feldman, in r²SCAN+rVV10 without spin, by our plane-wave PAW DFT code. That relaxed each cell's atoms again at its volume, to 0.003 eV/Å, and found its force constants by perturbation theory, at 420 eV and Γ. They were interpolated to 4×4×4 wavevectors. The long-ranged forces of the Born charges are left out in every cell, where the filled and empty levels at that k-point, which may be a defect's, lie within 0.5 eV, and the levels there are smeared by 0.05 eV. A mode's diffusivity sums its couplings to the others by the heat flux, and we gave that sum's delta function a Gaussian's standard deviation of 0.27 to 0.29 meV, which is four spacings of the lower half of the modes. The modes have Bose–Einstein statistics, and the structure is frozen at every temperature. Anharmonicity, the long free paths of sound waves, any electrons' heat and a film's interfaces are left out.", "known_error": "It usually reads low, and it failed its check on changes. For about 35 chalcogenide glasses and films at room temperature, it gave a median of about 0.75 of the measured value, and 0.6 to 1.15 for eight in ten. Most bulk selenides read about 0.7, as did Ge₂Sb₂Te₅, the best-measured film, while one laboratory's films and two Te-rich glasses mostly read high. It followed the changes among bulk Ge–Ga–Se glasses, but among like tellurides it did worse than assuming none. Other temperatures are unchecked, and many such glasses soften or crystallise below 600 K.", "numerical_tests": "In tests on about ten chalcogenide cells, another k-point moved the value at 300 K by up to 4%, and the recommended 500 eV by about 1% at most. Leaving out the Born charges' forces lowered it by 2 to 6%. VASP's force constants, with our own sum, gave 7% more in one cell. Twice the atoms moved GeSe₂'s by −1 ± 3%.", "cautions": ["Some of these results are doubtful; see the notes after them."], "at_300_k_w_per_m_k": 0.159, "its_standard_error_over_the_cells": 0.003, "by_cell_at_300_k_w_per_m_k": {"1": 0.153, "2": 0.167, "3": 0.157, "4": 0.169, "5": 0.153, "6": 0.153}, "thermal_diffusivity_at_300_k_mm2_per_s": 0.125, "by_temperature_w_per_m_k": {"100 K": 0.15, "150 K": 0.155, "200 K": 0.157, "250 K": 0.158, "300 K": 0.159, "400 K": 0.159, "500 K": 0.159, "600 K": 0.16}, "notes_on_the_results": {"cautions": ["In cells 2 and 4, some interpolated modes away from Γ are imaginary, and are left out."]}}, "minimum_thermal_conductivity": {"method": "Cahill and Pohl's formula, for comparison, with the speeds of sound from Voigt's averages of VASP's r²SCAN+rVV10 elastic constants. For those a learned potential proposed how the ions follow a strain.", "known_error": "It reads high. For about 35 chalcogenides, the value at 300 K was a median 1.3 times the measured one, and 1.1 to 2.1 for eight in ten. Such cells' Young's moduli average about 14% under the measured ones, so the speeds are probably a little low.", "longitudinal_and_transverse_speeds_km_per_s": [2.41, 1.25], "at_300_k_w_per_m_k": 0.27, "at_high_temperature_w_per_m_k": 0.27}, "thermodynamics": {"method": "Our harmonic sums over the same r²SCAN+rVV10 modes of our DFT code, at constant volume.", "known_error": "They weren't checked against measurements. They leave out anharmonicity, expansion, the glass transition and the configurational entropy.", "heat_capacity_j_per_g_k": {"100 K": 0.179, "150 K": 0.197, "200 K": 0.206, "250 K": 0.21, "300 K": 0.213, "400 K": 0.215, "500 K": 0.217, "600 K": 0.217}, "vibrational_entropy_at_300_k_j_per_k_and_mole_of_atoms": 49.1, "zero_point_energy_mev_per_atom": 19.0}, "vibrations": {"method": "Our sums over the same harmonic r²SCAN+rVV10 modes and Allen–Feldman diffusivities of our DFT code, with the cells pooled. A participation ratio is 1 where all atoms share a mode's energy equally.", "known_error": "They weren't checked against measurements. In four cells of various glasses, VASP's wavenumbers agreed within about 5 cm⁻¹ (root mean square). So small a cell describes the lowest band poorly, and overstates a localised mode's participation ratio.", "columns": ["per cent of the modes", "their mean diffusivity in mm²/s", "per cent of the conductivity at 300 K", "their mean participation ratio at Γ"], "by_wavenumber_per_cm": {"0 to 50": [24.8, 0.265, 54.2, 0.46], "50 to 100": [34.4, 0.127, 35.7, 0.4], "100 to 150": [23.7, 0.047, 9.1, 0.23], "150 to 200": [8.9, 0.013, 0.9, 0.09], "200 to 250": [1.1, 0.001, 0.0, 0.02], "250 to 300": [3.5, 0.003, 0.1, 0.03], "300 to 350": [2.2, 0.001, 0.0, 0.02], "350 to 400": [0.8, 0.002, 0.0, 0.03], "400 to 450": [0.7, 0.0, 0.0, 0.02]}}, "run_times": ["r²SCAN+rVV10 relaxation, perturbation theory and Allen–Feldman sums in our DFT code, 6 runs (100 atoms): 3,863 to 4,502 s each on 16 vCPUs (AMD EPYC, Intel Xeon)."]}